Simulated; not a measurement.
{"formula": "Ag7Te2S2", "space_group": "C2/m", "property": "plasma frequency and Fermi velocity", "method": {"name": "r²SCAN", "program": "The DFT code and BoltzTraP2 26.3.1", "known_error": "In our tests on 28 metals, its plasma frequencies missed the measured ones by 13% in the median and were mostly too high, most of all in the magnets Fe and FeSn, at 1.7 and 2.6 times the measured."}, "notes": ["BoltzTraP2 interpolated the bands from 246 irreducible k-points. The sums over the Fermi surface are at 300 K, without spin–orbit coupling. The plasma frequency is Drude's, unscreened. All electrons are taken to have one mean free path λ, which isn't calculated. Correlations that make electrons heavier are left out."], "structure": {"cell": {"a": 9.743, "b": 13.404, "c": 4.163, "beta": 111.05}, "sites": [["Ag", "2a", 0, 0, 0], ["Ag", "4i", 0.3964, 0, 0.1885], ["Ag", "8j", 0.2417, 0.3218, 0.2418], ["Te", "4h", 0, 0.3058, 0.5], ["S", "4i", 0.17, 0, 0.6737]], "relaxed_in": "r²SCAN", "starting_structure": "a calculated one from the Alexandria database"}, "values": {"plasma_frequency_eV": 2.17, "rms_fermi_velocity_1e5_m_per_s": 3.16, "resistivity_times_mean_free_path_1e-16_ohm_m2": 36.2, "lowest_plasma_frequency_eV": 1.5, "highest_plasma_frequency_eV": 2.97, "resistivity_times_mean_free_path_along_best_axis_1e-16_ohm_m2": 22.2, "resistivity_times_mean_free_path_along_worst_axis_1e-16_ohm_m2": 57.3}, "ground_state": {"method": "r²SCAN", "program": "dft", "energy_above_hull_meV_per_atom": 95, "magnetic_order": "none"}, "notes_on_the_results": {"notes": ["The plasma frequency is 2.97 eV at 4° from the normal to the ab plane, 1.75 at 4° from a and 1.50 along b, with a root mean square of 2.17. On their own k-mesh, these sums have 0.42 states per eV and atom at the Fermi level.", "The resistivity times λ is 22.2 × 10⁻¹⁶ Ω m² at 5° from the normal to the ab plane, 49.0 at 5° from a and 57.3 along b, with a harmonic mean of 36.2."]}, "run_times": {"this_property": ["r²SCAN single point with band energies, 3 runs (11 atoms, 192 k-points): from 17 s (bands at 104 k-points) to 42 s (bands at 320 k-points) on 16 vCPUs (Intel Xeon), summing to 85 s.", "BoltzTraP2, band interpolation and Boltzmann transport, 2 runs (11 atoms, 6 bands): 2 s (104 irreducible k-points) and 3 s (246 irreducible k-points) on 4 vCPUs (AMD EPYC).", "Together these used 23 vCPU-minutes."]}}